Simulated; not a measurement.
{"formula": "BaCu2Se2", "space_group": "I4/mmm", "property": "refractive index and optical absorption", "method": {"name": "r²SCAN by independent particles, moved to HSE06's gap, without excitons, local fields, phonons or spin–orbit coupling", "program": "dft", "known_error": "In our tests on 54 crystals with direct gaps over 1.2 eV, it missed the refractive index measured below the gap by 3% on average, while Abbe numbers were about a quarter too high, and absorption near the edge was often only half the measured."}, "notes": ["The onsets share the error of HSE06's gap. In our tests on 80 compounds of Cu or Ag, HSE06 missed the measured gap by 0.35 eV on average, and was usually too narrow.", "The remaining notes are on the crystal's structure and ground state.", "A real form can lie above another if it is made at high pressure or temperature. DFT can also misrank two forms, as r²SCAN puts rutile above anatase, and hcp Co above bcc.", "r²SCAN puts Cu's and Ag's filled d levels too high, so such a compound's gap is typically 0.6 to 1.1 eV too narrow, and can close."], "caution": "Some of these results are doubtful; see the notes after them.", "values": {"refractive_index_at_long_wavelengths": 2.92, "electronic_permittivity": 8.54, "refractive_index_at_589_nm": 3.26, "refractive_index_at_589_nm_by_polarisation": {"across c": 3.02, "along c": 3.68}, "birefringence_at_long_wavelengths": 0.015, "birefringence_at_589_nm": 0.661, "abbe_number": null, "onset_of_direct_absorption_at_1_per_μm_eV": 1.24, "onset_above_band_gap_eV": 0.01, "onset_of_direct_absorption_at_10_per_μm_eV": 2.3, "direct_absorption_at_589_nm_per_μm": 5.1, "efficiency_of_an_ideal_solar_cell_0.5_μm_thick_by_direct_absorption_percent": 32.4}, "structure": {"cell": {"a": 4.038, "c": 13.185}, "sites": [["Ba", "2a", 0, 0, 0], ["Cu", "4d", 0, 0.5, 0.25], ["Se", "4e", 0, 0, 0.3621]], "relaxed_in": "r²SCAN", "starting_structure": "a measured one from the Crystallography Open Database"}, "ground_state": {"method": "r²SCAN", "program": "dft", "energy_above_hull_meV_per_atom": 28, "magnetic_order": "none"}, "notes_on_the_results": {"notes": ["Every transition is moved up by 0.53 eV, which makes the least direct gap 1.22 eV, as in HSE06. That is also its band gap.", "The transition across r²SCAN's least direct gap, at Γ, is allowed: its Kane energy 2|p|²/m is 1.80 eV, as a mean over polarisations (2.7 across c and 0.00 along c). That is summed over the 3 transitions within about 0.03 eV of the lowest.", "Some polarisation reaches 1 per μm at 1.23 eV, and at 1.62 eV all of them do, a spread of 0.39 eV. By axis, it is first reached at 1.23 eV across c and 1.62 eV along c.", "Up to 8 eV, the mean ε₂, smoothed, has peaks of 2.1 at 1.5 eV, 7.6 at 3.5 eV, 8.6 at 4.9 eV and 9.0 at 7.5 eV.", "Light of 589 nm lies above the direct gap, so the index there is the real part of a complex one, which we haven't tested and which can change fast with the wavelength. The mean index rises by 0.1961 from 656 to 486 nm, for an Abbe number of 11.5, which doesn't count, since the crystal absorbs at or near those wavelengths.", "Sunlight (AM1.5G) offers 38.9 mA/cm² above the band gap of 1.22 eV, of which a film 500 nm thick on a mirror, with no reflection at its front, absorbs 38.0. With only the radiative loss of a perfect absorber with that gap, a film's efficiency would be 32.4%.", "Spin–orbit coupling, which is left out, narrows the band gap by 0.06 eV, and may move the onsets by as much.", "The remaining notes are on the crystal's structure and ground state.", "Another structure of this formula, a measured one (COD 1521194) in space group Pnma, lies 27 meV per atom below the crystal."]}, "run_times": {"this_property": ["HSE06 single point with band energies (5 atoms, 147 k-points, bands at 2 k-points): 14 s on 16 vCPUs (AMD EPYC).", "r²SCAN single point with independent-particle optics, 2 runs (5 atoms, 288 k-points): 5 s (1 k-point for the optics, 13 empty bands) and 93 s (27 empty bands) on 4 vCPUs (AMD EPYC).", "Together these used 10 vCPU-minutes."]}}